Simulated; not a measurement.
{"formula": "La2Fe3Sn5", "space_group": "C2/m", "property": "orbital make-up of the electronic states", "method": {"name": "r²SCAN, with Löwdin's projections of the states", "program": "our DFT code", "known_error": "In our tests on 61 crystals, our DFT code and VASP agreed within 0.05 eV on a centre and 1 point on a share nine times in ten, but another choice of orbitals often changes a share by 10 to 60% of itself, and typically moves a centre by 0.1 eV, or by 0.3 for an early metal's d and 0.7 for a metal's p."}, "notes": ["Our DFT code projects the states on free atoms' orbitals, made orthogonal by Löwdin's method, and our own script averages over energy, so counts and shares are approximate.", "A shell's centre is the mean energy of the middle 80% of its filled states, over all its element's atoms, and its marks are the means around their 10% and 90% points. Its count includes its share of the bonds, so a formally empty shell has one too.", "Energies are from the Fermi level, and states are counted down to −12 eV, or −17 for La 5d, Sn 5s and Sn 5p. A shell may have gaps between its marks, so its centre is a mean and needn't be a level. Weight in a distant band can pull a mark far out, and the centre too.", "Densities of states are of both spins, and are converged to about 5%, except beside narrow peaks and in dips. Those at the Fermi level are averaged over about 0.1 eV, so beside a steep edge they take in its tail.", "The rest of the states lies in shells that aren't named, such as most elements' outer s, or in no orbital, as between the atoms. Most metals' empty p shells aren't projected on, so their neighbours' counts and shares take in part of that weight.", "The d shell of La is wide enough to take in part of the neighbours' states, so its weight in the filled states and at the Fermi level can be too high.", "The f shell of La is empty in the free atom, so its count is mixed in from other states, and its weight in the filled states and at the Fermi level depends much on the projection.", "These states are calculated without spin–orbit coupling, which would split Sn 5p.", "The remaining notes are on the crystal's structure and ground state.", "r²SCAN puts the magnetic metals Cr, Fe and Co too low in energy beside many of their compounds, so one that has been made can seem unstable, most of all where that element is among its competing phases.", "r²SCAN can give a metal moments that are too large, or that the real one lacks, and can choose the wrong order."], "caution": "The crystal's structure or ground state is in some doubt; see the notes after the results.", "values": {"filled_shells": {"La 5d": {"electrons_per_atom": 2.3, "centre_eV": -2.42, "lower_mark_eV": -7.2, "upper_mark_eV": -0.4}, "La 4f": {"electrons_per_atom": 0.2, "centre_eV": -1.46, "lower_mark_eV": -4.6, "upper_mark_eV": -0.2}, "Fe 3d": {"electrons_per_atom": 6.8, "centre_eV": -2.51, "lower_mark_eV": -3.9, "upper_mark_eV": -0.5}, "Sn 5s": {"electrons_per_atom": 1.4, "centre_eV": -7.67, "lower_mark_eV": -9.9, "upper_mark_eV": -3.6}, "Sn 5p": {"electrons_per_atom": 2.8, "centre_eV": -2.96, "lower_mark_eV": -6.5, "upper_mark_eV": -0.9}}, "states_at_the_fermi_level_per_eV_per_atom": 0.43, "mean_states_per_eV_per_atom_in_ranges_from_the_fermi_level": {"−1.5 to 0 eV": 0.72, "−0.3 to 0 eV": 0.64, "0 to 0.3 eV": 0.41, "0 to 1.5 eV": 0.73}, "shares_at_the_fermi_level_percent": {"Fe 3d": 47, "Sn 5p": 20, "La 5d": 19, "La 4f": 4, "Sn 5s": 3, "the rest": 7}, "states_at_the_fermi_level_per_eV_per_atom_of_its_element": {"La 5d": 0.4, "La 4f": 0.081, "Fe 3d": 0.67, "Sn 5s": 0.029, "Sn 5p": 0.17}}, "structure": {"cell": {"a": 16.972, "b": 6.365, "c": 10.679, "beta": 127.87}, "sites": [["La", "4i", 0.1397, 0, 0.8808], ["La", "4i", 0.3556, 0, 0.589], ["Fe", "4g", 0, 0.1994, 0], ["Fe", "4i", 0.1433, 0, 0.5592], ["Fe", "4i", 0.3608, 0, 0.2664], ["Sn", "4h", 0, 0.2507, 0.5], ["Sn", "4i", 0.0959, 0, 0.2801], ["Sn", "4i", 0.4169, 0, 0.0868], ["Sn", "8j", 0.2196, 0.2497, 0.217]], "relaxed_in": "r²SCAN", "starting_structure": "a guess, made by putting other elements into a known structure and scaling its cell"}, "ground_state": {"method": "r²SCAN", "program": "our DFT code", "energy_above_hull_meV_per_atom": 185, "magnetic_order": "antiferromagnetic", "kind_of_order_is_decided_in_this_method": false}, "notes_on_the_results": {"notes": ["Within 1.5 eV of the Fermi level the density of states, per eV and atom and averaged over about 0.1 eV, is highest (0.94) at the upper end of that range. Within 1.5 eV of the Fermi level it is lowest (0.38) at +0.10 eV.", "The remaining notes are on the crystal's structure and ground state.", "The crystal's relaxation began in space group Ibam with 20 atoms in the primitive cell, and didn't keep that symmetry.", "The magnetic order is undecided, since the lowest states are too close to rank with confidence."]}, "run_times": {"this_property": ["Our DFT code, r²SCAN single point with density of states (40 atoms, 108 k-points, 484-point k-mesh for the density of states, spin-polarised): 21 min on 16 vCPUs (Intel Xeon)."]}}